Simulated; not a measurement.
{"formula": "ZnCr2SnO6", "space_group": "R3", "property": "piezoelectric response", "method": {"name": "r²SCAN+U (U = 1 eV on Cr), from the Berry phases and stresses of strained cells, the Born charges and the vibrations at Γ, at 0 K, with those charges from Berry phases, and with the electronic permittivity in HSE06, in its magnetic order", "program": "dft", "known_error": "In our tests of r²SCAN on three crystals like wurtzite, d₃₃ was 2 to 20% from the measured one, and a soft crystal's coefficients, or those whose electrons' and atoms' parts largely cancel, can be much further off; none of those tests was on a magnet."}, "notes": ["Perturbation theory here doesn't take r²SCAN with spin, so the electronic permittivity, on which k² and g rest in part, is HSE06's. In our tests HSE06's electronic permittivity was 5% below the measured one in MnO, and 7 to 25% below PBEsol+U's in four oxides.", "The coefficients are the independent ones of one domain, in Voigt's notation, with x along a and y in the plane of a and b. e is for a held strain, and d for a free crystal. Both change sign in the inverted crystal.", "The values leave out spin–orbit coupling.", "The remaining notes are on the crystal's structure and ground state.", "In our tests on oxides, the gap in r²SCAN with a U missed measured ones by 0.5 eV on average, and was about as often too wide as too narrow.", "r²SCAN+U can choose the wrong magnetic order, or give one to a crystal that really has none."], "structure": {"cell": {"a": 5.142, "c": 13.744}, "sites": [["Zn", "3a", 0, 0, 0], ["Cr", "3a", 0, 0, 0.2149], ["Cr", "3a", 0, 0, 0.7165], ["Sn", "3a", 0, 0, 0.5111], ["O", "9b", 0.0388, 0.6853, 0.7877], ["O", "9b", 0.047, 0.3574, 0.2858]], "relaxed_in": "r²SCAN+U (U = 1 eV on Cr)", "starting_structure": "a calculated one from the Alexandria database"}, "values": {"largest_longitudinal_e_C_per_m2": 0.62, "largest_longitudinal_d_pC_per_N": 3.6, "largest_shear_d_pC_per_N": 5.3, "size_of_hydrostatic_d_pC_per_N": 0.6, "largest_longitudinal_g_mV_m_per_N": 27.4, "largest_thickness_coupling_k2_percent": 1.0, "largest_shear_thickness_coupling_k2_percent": 1.9, "largest_clamped_film_e31f_C_per_m2": 0.61, "largest_harvesting_figure_GPa": 3.4, "e_C_per_m2": {"e11": 0.1, "e14": -0.1, "e15": -0.27, "e22": -0.26, "e31": -0.29, "e33": 0.62}, "d_pC_per_N": {"d11": 0.6, "d14": -0.9, "d15": -2.9, "d22": -1.3, "d31": -1.5, "d33": 3.6}, "elastic_constants_GPa": {"C11": 358, "C12": 164, "C13": 137, "C33": 285, "C44": 99.3, "C14": 1.5, "C15": 6.1}}, "ground_state": {"method": "r²SCAN+U", "program": "dft", "energy_above_hull_meV_per_atom": 104, "magnetic_order": "ferromagnetic"}, "notes_on_the_results": {"notes": ["The longitudinal e is largest in size along c, at +0.62 C/m². Of that, 0.00 comes from the electrons with the atoms held, and +0.62 from the atoms' shifts, to which the vibration at 209 cm⁻¹ (43% Sn, 37% Cr and 17% O, by kinetic energy) gives +0.68.", "A plate's most nearly longitudinal thickness vibration has a coupling k² of up to 1.0%, with the plate's normal along c. Along it, the static permittivity with the cell held is 14.5, and the stiffness against stretching is 285 GPa. A shear thickness vibration's k² is up to 1.9%, with the normal along (x, y, z) = (0.15, 0.53, 0.83). Its motion is along (x, y, z) = (0.37, 0.71, −0.60), with an e of 0.45 C/m² in size and a stiffness at zero field of 89.9 GPa. The static permittivity along that normal is 13.3.", "In a film that its substrate holds in the plane, the transverse coefficient e₃₁,f, which is the charge on its faces for a stretch in the plane, is up to 0.61 C/m² in size, with the film's normal along (x, y, z) = (0.14, 0.04, 0.99). With that normal, e₃₁,f is −0.61 C/m² for a stretch along (x, y, z) = (−0.37, 0.93, 0.01), against −0.49 for one across that. Of the −0.61, +0.02 comes from the electrons with the atoms held, and −0.63 from the atoms' shifts, to which the vibration at 209 cm⁻¹ (43% Sn, 37% Cr and 17% O, by kinetic energy) gives −0.42. The harvesting figure e₃₁,f²/ε is up to 3.4 GPa, with the normal along (x, y, z) = (−0.12, 0.88, 0.45), where e₃₁,f is 0.59 C/m² in size and the film's relative permittivity is 11.5.", "In size, the largest longitudinal d is 3.6 pC/N, along c. The largest voltage coefficient g of a plate with electrodes on its faces, which is d over the free crystal's permittivity, both along its normal, is 27.4 mV m/N, along c. The largest shear coefficient of any cut is 5.3 pC/N in size, with the field along (x, y, z) = (0.10, 0.55, 0.83), and the shear in a plane that contains the field. The hydrostatic coefficient, which is the polarisation that an equal pressure on all sides gives, is 0.6 pC/N in size. For a field along the polar axis, in whichever sense gives the larger result, the least of the three principal strain coefficients is −1.5 pC/N.", "For comparison, the crystal was relaxed again and calculated wholly in PBEsol, with a U of 2.8 eV on Cr. Its volume there is 0.3% smaller. Its gap on the k-mesh is then 2.19 eV. That gives a largest longitudinal e of 0.67 C/m² and d of 4.1 pC/N. That relaxation, and any run in PBEsol with phonons or Berry phases, count in this record's times, but not in its values."]}, "run_times": {"this_property": ["r²SCAN+U finite-difference Γ-point phonons with their ground state (10 atoms, 162 k-points, spin-polarised): 59 s on 16 vCPUs (AMD EPYC).", "r²SCAN+U single point with Berry-phase polarisation, 6 runs (10 atoms, spin-polarised): from 27 s to 50 s (both of those: 5×5×5 k-mesh) on 4 vCPUs (Intel Xeon), summing to 4.1 min.", "r²SCAN+U single point with Berry-phase polarisation, 20 runs (10 atoms, 6×6×6 k-mesh, spin-polarised): 7 to 29 s each on 16 vCPUs, summing to 5.2 min.", "HSE06 single point (10 atoms, 50 k-points, spin-polarised): 29 s on 16 vCPUs (Intel Xeon).", "HSE06 DFPT permittivity and Born charges with their ground state (10 atoms, 50 k-points, further k-points of its own for the field's response, spin-polarised): 2.4 min on 16 vCPUs (Intel Xeon).", "PBEsol+U single point, 2 runs (10 atoms, spin-polarised): 11 s (98 k-points) and 37 s (7×7×7 k-mesh) on 4 vCPUs (Intel Xeon).", "PBEsol+U relaxation (10 atoms, 98 k-points, spin-polarised, 6 steps): 41 s on 4 vCPUs (Intel Xeon).", "PBEsol+U single point with band energies, 2 runs (10 atoms, 7×7×7 k-mesh, spin-polarised): 34 s (bands at 10 k-points) and 56 s (bands at 92 k-points) on 4 vCPUs (Intel Xeon).", "PBEsol+U DFPT Γ-point phonons, permittivity and Born charges with their ground state (10 atoms, 162 k-points, further k-points of its own for the field's response, spin-polarised): 51 s on 16 vCPUs (Intel Xeon).", "PBEsol+U single point with Berry-phase polarisation, 5 runs (10 atoms, 5×5×5 k-mesh, spin-polarised): 13 to 32 s each on 4 vCPUs (Intel Xeon), summing to 2.2 min.", "Together these used 3.3 vCPU-hours."]}}